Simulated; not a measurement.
{"formula": "C18H26N6O10", "space_group": "P-1", "property": "relaxed structure and formation energy", "method": {"name": "r²SCAN+rVV10", "program": "dft", "known_error": "On molecular and organic crystals with hydrogen in our tests, none with a Hubbard U, it put 14 formation energies 0.1 eV per atom below their measured enthalpies, and made volumes 5% too small, on average. Its competing phases and elements may have used any of our builds. Put on one zero, their energies agreed within 0.13 meV per atom in nine of ten, but about one magnetic run in fifty ended in another state."}, "notes": ["The hull is built from a list of measured and predicted phases of these elements, in the same method. Most of those were relaxed by a learned potential and then loosely by DFT, which in a few left the potential's cell as it was.", "The formation energy leaves out zero-point energy, which matters with so much hydrogen, and in our tests those of compounds rich in N–H bonds lay 0.06 to 0.19 eV per atom below their measured enthalpies.", "The cohesive energy is relative to free atoms, and not to free molecules.", "An organic compound can lie far above the hull and still keep, since its bonds change only over high barriers.", "The groups are judged by their atoms' distances, and leave out bonds to metals.", "A label such as C1 counts that element's sites, in the structure's order.", "The formation energy is relative to graphite, H₂ molecules, O₂ molecules and N₂ molecules.", "Our list of phases has no other structure of this formula, so none was compared.", "In a crystal of molecules, the gap in r²SCAN+rVV10 was typically 35 to 45% narrower than by G₀W₀ in our tests."], "structure": {"cell": {"a": 6.989, "b": 6.97, "c": 10.394, "alpha": 97.76, "beta": 93.05, "gamma": 97.36}, "sites": [["C", "2i", 0.0432, 0.3955, 0.1045], ["C", "2i", 0.1209, 0.9526, 0.2752], ["C", "2i", 0.1488, 0.5296, 0.912], ["C", "2i", 0.2551, 0.6325, 0.5313], ["C", "2i", 0.2789, 0.086, 0.3553], ["C", "2i", 0.3108, 0.2665, 0.9958], ["C", "2i", 0.3988, 0.1943, 0.8719], ["C", "2i", 0.4519, 0.7359, 0.5553], ["C", "2i", 0.4577, 0.1713, 0.3252], ["H", "2i", 0.0228, 0.2611, 0.1478], ["H", "2i", 0.0248, 0.2396, 0.917], ["H", "2i", 0.0698, 0.4833, 0.403], ["H", "2i", 0.1499, 0.5022, 0.1659], ["H", "2i", 0.157, 0.1028, 0.5422], ["H", "2i", 0.2044, 0.4942, 0.8174], ["H", "2i", 0.2539, 0.6376, 0.9738], ["H", "2i", 0.2728, 0.1433, 0.0487], ["H", "2i", 0.2886, 0.1024, 0.8036], ["H", "2i", 0.4097, 0.3788, 0.0586], ["H", "2i", 0.4792, 0.3134, 0.7187], ["H", "2i", 0.5068, 0.1029, 0.9002], ["H", "2i", 0.484, 0.8334, 0.7684], ["O", "2i", 0.0151, 0.1257, 0.668], ["O", "2i", 0.1379, 0.9251, 0.1535], ["O", "2i", 0.1434, 0.63, 0.6196], ["O", "2i", 0.2091, 0.5478, 0.4115], ["O", "2i", 0.4907, 0.3506, 0.8138], ["N", "2i", 0.1263, 0.3502, 0.9762], ["N", "2i", 0.2716, 0.1332, 0.4857], ["N", "2i", 0.4316, 0.241, 0.542]], "relaxed_in": "r²SCAN+rVV10", "before_relaxation": {"source": "a measured one from the Crystallography Open Database", "space_group": "P-1", "cell": {"a": 7.099, "b": 7.113, "c": 10.466, "alpha": 98.29, "beta": 92.73, "gamma": 98.19}, "sites": [["C", "2i", 0.0386, 0.3962, 0.1029], ["C", "2i", 0.1233, 0.9537, 0.2769], ["C", "2i", 0.1486, 0.5272, 0.9127], ["C", "2i", 0.2562, 0.632, 0.5313], ["C", "2i", 0.2817, 0.0857, 0.3566], ["C", "2i", 0.3015, 0.2676, 0.9956], ["C", "2i", 0.3905, 0.1964, 0.8726], ["C", "2i", 0.4519, 0.7362, 0.5547], ["C", "2i", 0.4588, 0.1698, 0.3263], ["H", "2i", 0.0173, 0.2789, 0.1442], ["H", "2i", 0.029, 0.25, 0.9201], ["H", "2i", 0.087, 0.494, 0.4076], ["H", "2i", 0.1306, 0.4934, 0.1604], ["H", "2i", 0.176, 0.1073, 0.5367], ["H", "2i", 0.1991, 0.4972, 0.8268], ["H", "2i", 0.2431, 0.6266, 0.9665], ["H", "2i", 0.274, 0.1594, 0.0451], ["H", "2i", 0.2899, 0.1207, 0.8094], ["H", "2i", 0.3958, 0.3674, 0.0492], ["H", "2i", 0.475, 0.317, 0.7313], ["H", "2i", 0.4831, 0.111, 0.8921], ["H", "2i", 0.4914, 0.8352, 0.7566], ["O", "2i", 0.0126, 0.1199, 0.6663], ["O", "2i", 0.1408, 0.9239, 0.1558], ["O", "2i", 0.1471, 0.6274, 0.6194], ["O", "2i", 0.2098, 0.5489, 0.4113], ["O", "2i", 0.4851, 0.3523, 0.8175], ["N", "2i", 0.1207, 0.35, 0.9752], ["N", "2i", 0.2737, 0.1341, 0.4864], ["N", "2i", 0.4338, 0.2428, 0.5428]]}}, "values": {"formation_energy_eV_per_atom": -0.421, "energy_above_hull_meV_per_atom": 198, "cohesive_energy_eV_per_atom": 4.7, "band_gap_eV": 3.68, "gap_is_direct": false, "least_direct_gap_eV": 3.74, "density_g_per_cm3": 1.63, "volume_Å3_per_atom": 8.27, "magnetic_order": "none", "covalent_groups_of_non_metals_per_formula_unit": {"C8H20N2O2": 1, "C5H3N2O4": 2}, "dimensions_of_bonding": 0, "is_polar": false, "nearest_neighbours_Å": {"H–O": 0.98, "H–N": 1.04, "C–H": 1.07, "C–O": 1.24, "N–N": 1.32, "C–N": 1.35}, "neighbours": {"C1, C3 and C6": "2 H at 1.09 Å (109 to 110° apart), 1 N at 1.49 to 1.50 Å and 1 C at 1.51 Å (N–C–C 111 to 115°)", "C2 and C4": "2 O at 1.24 to 1.31 Å (124 to 125° apart) and 1 C at 1.46 to 1.48 Å", "C5 and C8": "1 N at 1.35 to 1.36 Å and 2 C at 1.38 to 1.48 Å", "C7": "2 H at 1.10 Å (108° apart), 1 O at 1.42 Å and 1 C at 1.51 Å (O–C–C 112°)", "C9": "1 H at 1.07 Å and 2 C at 1.38 and 1.40 Å (C–C–C 105°)", "H1, H4, H6, H7, H8, H9, H10, H12 and H13": "1 C at 1.07 to 1.10 Å", "H2 and H5": "1 N at 1.04 to 1.08 Å, facing 1 O at 1.58 to 1.68 Å (N–H···O 159 to 173°)", "H3": "1 O at 1.01 Å, facing 1 O at 1.58 Å (O–H···O 175°)", "H11": "1 O at 0.98 Å, facing 1 N at 1.84 Å (O–H···N 174°)", "O1, O2 and O3": "1 C at 1.24 to 1.27 Å", "O4 and O5": "1 H at 0.98 to 1.01 Å and 1 C at 1.31 to 1.42 Å", "N1": "1 H at 1.08 Å and 3 C (2 at 1.49 and 1 at 1.50 Å)", "N2": "1 H at 1.04 Å, 1 N at 1.32 Å and 1 C at 1.36 Å (N–N–C 113°)", "N3": "1 N at 1.32 Å and 1 C at 1.35 Å (N–N–C 105°)"}, "lowest_mixture_of_other_formulas": [{"formula": "(NH4)2CO3·H2O", "space_group": "Pnma", "share_of_atoms": 0.567, "formation_energy_eV_per_atom": -0.855, "structure_is_from": "OQMD"}, {"formula": "C", "share_of_atoms": 0.25}, {"formula": "NH4CH2O2N", "space_group": "Ibam", "share_of_atoms": 0.183, "formation_energy_eV_per_atom": -0.731, "structure_is_from": "the Materials Project"}], "energy_above_that_mixture_meV_per_atom": 198}, "measured": ["Measured at 100 K: a = 7.099 Å, b = 7.113 Å, c = 10.466 Å, α = 98.29°, β = 92.73° and γ = 98.19° (Ugono et al., CrystEngComm, 2011; COD 7206363). The relaxed volume is 3.9% smaller. In the measured cell, the relaxed fractional coordinates put every atom but H within 0.07 Å of its measured place, and every H within 0.21 Å. A measured place of H is often rough, above all where it was found with X-rays, which hardly see H and put it too near the atom that it is bonded to."], "notes_on_the_results": {"notes": ["DFT reaches this structure both by itself and after a learned potential has taken the relaxation's first steps. No distortion of lower symmetry was looked for, except any that an order of spins or orbitals brings, so the crystal may be unstable against one.", "The strongest bonds, judged by their lengths, form separate C₈H₂₀O₂N₂ and C₅H₃O₄N₂ groups, and the shortest contact between those is H–O at 1.58 Å. Between atoms other than H it is O–O at 2.60 Å.", "No moments survive from a start with parallel spins.", "The band gap is indirect, from a point near k = (−0.36, 0.39, 0.25) to the zone-boundary point k = (0, 0.5, 0). The least direct gap lies at the zone-boundary point k = (0, 0.5, 0). Here k is in the reciprocal axes of the conventional cell."]}, "run_times": {"relaxation_and_ground_state": ["The learned potential PET-MAD, first guess at the structure, which DFT may not use (60 atoms): 34 s on 4 vCPUs (AMD EPYC).", "r²SCAN+rVV10 single point, 2 runs (60 atoms, 24 k-points, spin-polarised): 19 s each on 16 vCPUs (Intel Xeon).", "r²SCAN+rVV10 relaxation, 3 runs (60 atoms): from 15 s (12 k-points, 11 steps) to 33 s (24 k-points, 14 steps) on 16 vCPUs (Intel Xeon), summing to 79 s.", "r²SCAN+rVV10 single point with band energies, 3 runs (60 atoms, 24 k-points): from 10 s (bands at 30 k-points) to 20 s (bands at 107 k-points) on 16 vCPUs, summing to 45 s.", "Together these used 45 vCPU-minutes."]}}